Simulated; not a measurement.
{"title": "Co-reactant's ligand exchange, on α-cristobalite SiO₂(101) with 4.9 single silanols per nm²: first Cu(hfac)₂ binds at O–H and loses hfac as Hhfac; and in this step H₂ replaces the grafted group's hfac with H, releasing Hhfac", "sort": "co-reactant's ligand exchange", "process": "Steps of this sort occur in a co-reactant's half-cycle of atomic layer deposition. These molecules and this surface are one of many combinations that were calculated for comparison, and need not be a working process.", "equation": "O–Cu(hfac)* + H₂ → O–CuH* + Hhfac", "notation": "A star marks what is bound to the surface. The atoms before a grafted atom count the surface's hydrogens that its ligands have taken, and it may be bonded to more. hfac is hexafluoroacetylacetonato.", "surface": "α-cristobalite SiO₂(101) with 4.9 single silanols per nm², carrying the product of O–H* + Cu(hfac)₂ → O–Cu(hfac)* + Hhfac. Its Cu atom is bonded to one O of the face's own", "molecules": ["Cu(hfac)₂, bis(hexafluoroacetylacetonato)copper", "H₂, hydrogen", "Hhfac, hexafluoroacetylacetone (enol)"], "series": [{"series": "on α-cristobalite SiO₂(101) with 4.9 single silanols per nm²: first M(hfac)₂ binds at O–H and loses hfac as Hhfac; and in this step H₂ replaces the grafted group's hfac with H, releasing Hhfac", "what_changes": "the central atom M", "here": "Cu"}, {"series": "on α-cristobalite SiO₂(101) with 4.9 single silanols per nm²: first CuL₂ binds at O–H and loses L as HL; and in this step H₂ replaces the grafted group's L with H, releasing HL", "what_changes": "the ligand L", "here": "hfac"}, {"series": "on α-cristobalite SiO₂(101) with 4.9 single silanols per nm²: first Cu(hfac)₂ binds at O–H and loses hfac as Hhfac; and in this step HY replaces the grafted group's hfac with Y, releasing Hhfac", "what_changes": "the molecule HY", "here": "H₂"}], "method": {"slab": "The slab was cut from the bulk crystal, with two sheets of tetrahedra. Its lowest layers are held at the bulk's places, and their cut bonds are capped with H. Its top was annealed with the learned potential PET-MAD-S 1.6, and r²SCAN+rVV10 then chose among several forms. The cell has r²SCAN+rVV10's own lattice constants. For this record DFT relaxed all but the 40 held atoms of the slab's 126 (CuSi₃₂C₅H₁₆O₆₆F₆), in a periodic cell of 12.86 by 12.86 Å at 99° (1.63 nm²) that is 25 Å high.", "dft": "Plane-wave PAW DFT in our DFT code, with a cutoff of 570 eV (around which the plane waves fade out), the Γ point alone, Gaussian smearing of 0.01 eV and a dipole correction. Each gas is one molecule in a box, at the same cutoff. Structures were converged on r²SCAN+rVV10's own forces, to 0.03 eV/Å unless a doubt says otherwise, by our optimiser, in which a learned potential only chooses the next point. Each energy is then a single point with a search for lower electronic states, magnetic ones included. The values in HSE06-D3(BJ), rev-vdW-DF2, RPBE and ωB97M-V are such single points on r²SCAN+rVV10's structures, and not those methods' own minima or saddles. RPBE has no dispersion term, so can put a state that dispersion binds, as it does a large adsorbed molecule, far too high.", "search": "Paths were searched with the potential PET-MAD (PET-MAD-S 1.6, learned from r²SCAN without spin), with D3(BJ) added. From 2 choices of reacting atoms it relaxed 252 poses with the bonds half made, tried to climb from 33 of them to saddles, and drove the bonds from 20 other starts, and found 47 paths, repeats included. A second learned potential made 144 further searches for saddles and relaxed 200 poses of the adsorbed gas. 6 of the lowest paths were then tried in DFT. The record gives one that runs downhill from the gas if there is one, and otherwise the lowest, preferring those without side reactions. Each saddle has a negative curvature in DFT, and was followed down on both sides. A lower path, or another reaction altogether, may exist. Any barrier between the gas and the path's start wasn't searched for in DFT.", "zero_point_terms": "They are harmonic, from the vibrations of 18 atoms at and around the reacting bonds, with all the others held. Each is for r²SCAN+rVV10's own states, and needn't suit a method whose value is between others.", "warnings": "The optimiser's points go through the program's interface for dynamics, which can warn of a trajectory's energy whenever the search jumps to an unrelated structure. A real change of electronic state at a given structure shows against its single point, and is then listed as a doubt."}, "known_errors": ["This sort of step missed our check against measurements. Against 4 measured apparent activation energies, of silanes with silica's OH and of water with Al–CH₃, with zero-point terms added, r²SCAN+rVV10 was off by 0.27 eV on average (31% of their mean size), and too low in 2. On the same structures the error was 0.26 eV (30%) in HSE06-D3(BJ), 0.28 eV (33%) in rev-vdW-DF2, 0.48 eV (56%) in RPBE. Of 5 differences over 0.3 eV between those cases, r²SCAN+rVV10 had the right sign in 3, and was off by 0.45 eV (55%) on average. One reference was measured in supercritical CO₂, and one is our slope through two measured rates. No barrier of a metal precursor, or on a nitride, was checked. As a rough test of energies, one molecule's ligand exchanges in r²SCAN+rVV10 released this share of a whole cycle's measured heat, which includes the film's condensation: 72% for Al₂O₃.", "In 97 random steps of this kind, searched with one potential, a second search with twice the tries found a path more than 0.1 eV lower, or one with no barrier, in 16, where barriers averaged 0.9 eV. Three slower ones hadn't ended, and neither search can find a mechanism that wasn't among its routes.", "On our structures, mostly of non-metals, VASP's single points repeated 133 of r²SCAN+rVV10's barriers to 0.008 eV on average (1% of their mean size), and 159 reaction energies to 0.012 eV (1%). A finer k-mesh moved such values by under 0.01 eV on average (under 1%), and by 0.17 eV at most.", "Energies are electronic ones, extrapolated to no smearing, with no zero-point, thermal or entropy terms and no spin–orbit coupling. They hold for this slab and coverage, and the slab's size wasn't varied for this case."], "reacting_bonds": {"site_and_mechanism": "at the grafted Cu, with the molecule's hydrogen going straight to the hfac", "bonds_to_form": ["H128–O125", "Cu112–H127"], "bonds_to_break": ["H127–H128"], "bonds_free_to_break_or_stay": ["Cu112–O118", "Cu112–O125"]}, "outcome": "One saddle was found on the path. The path's largest rise is from the path's start to the products apart.", "values": [{"quantity": "barrier", "definition": "The energy of the saddle less that of the path's start.", "eV": {"r²SCAN+rVV10": 1.1, "HSE06-D3(BJ)": 1.11, "rev-vdW-DF2": 1.0, "RPBE": 1.06, "ωB97M-V": 1.31}, "agreement": "The slab's 4 methods with dispersion span 0.31 eV, or 28% of r²SCAN+rVV10's value.", "zero_point_term_to_add_eV": {"r²SCAN+rVV10": 0.03}}, {"quantity": "saddle's energy from the gas", "definition": "The energy of the saddle less that of the reactants apart. It's negative where the saddle lies below the gas's level.", "eV": {"r²SCAN+rVV10": 0.88, "HSE06-D3(BJ)": 0.91, "rev-vdW-DF2": 0.91, "RPBE": 1.14, "ωB97M-V": 1.06}, "agreement": "The slab's 4 methods with dispersion agree on the sign, and span 0.18 eV, or 20% of r²SCAN+rVV10's value. RPBE, without dispersion, has the same sign as r²SCAN+rVV10.", "zero_point_term_to_add_eV": {"r²SCAN+rVV10": 0.1}}, {"quantity": "reverse barrier", "definition": "The energy of the saddle less that of the path's end.", "eV": {"r²SCAN+rVV10": 0.04, "HSE06-D3(BJ)": 0.05, "rev-vdW-DF2": 0.08, "RPBE": 0.08, "ωB97M-V": 0.1}, "agreement": "The slab's 4 methods with dispersion span 0.06 eV.", "zero_point_term_to_add_eV": {"r²SCAN+rVV10": -0.07}}, {"quantity": "largest rise", "definition": "Each method's own largest rise from one state to a later one, between the reactants and the products, among the states that it calculated. In r²SCAN+rVV10 it's from the path's start to the products apart.", "eV": {"r²SCAN+rVV10": 1.78, "HSE06-D3(BJ)": 1.57, "rev-vdW-DF2": 1.41, "RPBE": 1.14, "ωB97M-V": 1.67}, "agreement": "The slab's 4 methods with dispersion span 0.37 eV, or 21% of r²SCAN+rVV10's value.", "zero_point_term_to_add_eV": {"r²SCAN+rVV10": 0.11}}, {"quantity": "adsorption energy", "definition": "The energy of the path's start less that of the reactants apart. It's negative where the gas binds, before it reacts. Only places near the reacting sites were searched.", "eV": {"r²SCAN+rVV10": -0.22, "HSE06-D3(BJ)": -0.2, "rev-vdW-DF2": -0.09, "RPBE": 0.08, "ωB97M-V": -0.25}, "agreement": "The slab's 4 methods with dispersion agree on the sign, and span 0.16 eV, or 73% of r²SCAN+rVV10's value. RPBE, without dispersion, has the opposite sign to r²SCAN+rVV10.", "zero_point_term_to_add_eV": {"r²SCAN+rVV10": 0.06}}, {"quantity": "reaction energy", "definition": "The energy of the products apart less that of the reactants apart. It's negative where the step releases energy. The surface after was relaxed from this path's end, and may not be in its lowest form.", "eV": {"r²SCAN+rVV10": 1.55, "HSE06-D3(BJ)": 1.36, "rev-vdW-DF2": 1.32, "RPBE": 0.7, "ωB97M-V": 1.42}, "agreement": "The slab's 4 methods with dispersion agree on the sign, and span 0.23 eV, or 15% of r²SCAN+rVV10's value. RPBE, without dispersion, has the same sign as r²SCAN+rVV10.", "zero_point_term_to_add_eV": {"r²SCAN+rVV10": 0.17}}, {"quantity": "reaction energy before anything leaves", "definition": "The energy of the path's end less that of the reactants apart.", "eV": {"r²SCAN+rVV10": 0.84, "HSE06-D3(BJ)": 0.86, "rev-vdW-DF2": 0.83, "RPBE": 1.06, "ωB97M-V": 0.96}, "agreement": "The slab's 4 methods with dispersion agree on the sign, and span 0.13 eV, or 15% of r²SCAN+rVV10's value. RPBE, without dispersion, has the same sign as r²SCAN+rVV10.", "zero_point_term_to_add_eV": {"r²SCAN+rVV10": 0.16}}, {"quantity": "desorption energy of what leaves", "definition": "The energy of the products apart less that of the path's end. It includes the surface's relaxation afterwards, and no barrier to it was searched for.", "eV": {"r²SCAN+rVV10": 0.71, "HSE06-D3(BJ)": 0.51, "rev-vdW-DF2": 0.49, "RPBE": -0.36, "ωB97M-V": 0.47}, "agreement": "The slab's 4 methods with dispersion agree on the sign, and span 0.24 eV, or 34% of r²SCAN+rVV10's value. RPBE, without dispersion, has the opposite sign to r²SCAN+rVV10.", "zero_point_term_to_add_eV": {"r²SCAN+rVV10": 0.01}}], "rate_constants": {"about": "log₁₀ of rates in s⁻¹ over one saddle at one site, by harmonic transition-state theory. Each takes its method's energies, and r²SCAN+rVV10's quantum vibrations of the atoms that the zero-point terms cover, with those under 50 cm⁻¹ raised to that. The spread is that of the methods with dispersion. It isn't the whole error, since tunnelling, other paths, anharmonic motion and the other atoms' entropy are left out. None is given where a barrier is too low for the theory, or from a molecule that the method binds by under 3kT. They haven't been checked against measurements, and aren't rates of growth or etching.", "tables": [{"of": "From the gas over the saddle. It's for a free site and an ideal gas at 1 Torr, and holds while adsorbed molecules mostly desorb again. None is given where they would mostly fill the site. The products lie above this saddle, so the whole step can be far slower.", "rates": [{"celsius": 100, "log10_per_second": {"r²SCAN+rVV10": -8.5, "HSE06-D3(BJ)": -8.9, "rev-vdW-DF2": -8.9, "RPBE": -11.9, "ωB97M-V": -10.9}, "spread_in_decades": 2.4}, {"celsius": 200, "log10_per_second": {"r²SCAN+rVV10": -5.9, "HSE06-D3(BJ)": -6.2, "rev-vdW-DF2": -6.2, "RPBE": -8.6, "ωB97M-V": -7.8}, "spread_in_decades": 1.9}, {"celsius": 300, "log10_per_second": {"r²SCAN+rVV10": -4.2, "HSE06-D3(BJ)": -4.5, "rev-vdW-DF2": -4.4, "RPBE": -6.4, "ωB97M-V": -5.8}, "spread_in_decades": 1.6}, {"celsius": 400, "log10_per_second": {"r²SCAN+rVV10": -3.0, "HSE06-D3(BJ)": -3.2, "rev-vdW-DF2": -3.2, "RPBE": -4.9, "ωB97M-V": -4.3}, "spread_in_decades": 1.3}]}, {"of": "From the path's start over the saddle. The molecule can desorb instead, so this doesn't rank gases by how readily they react. The products lie above this saddle, so the whole step can be far slower.", "rates": [{"celsius": 100, "log10_per_second": {"r²SCAN+rVV10": -3.3, "HSE06-D3(BJ)": -3.5, "rev-vdW-DF2": null, "RPBE": null, "ωB97M-V": -6.2}}, {"celsius": 200, "log10_per_second": {"r²SCAN+rVV10": -0.3, "HSE06-D3(BJ)": -0.4, "rev-vdW-DF2": null, "RPBE": null, "ωB97M-V": -2.5}}, {"celsius": 300, "log10_per_second": {"r²SCAN+rVV10": 1.7, "HSE06-D3(BJ)": null, "rev-vdW-DF2": null, "RPBE": null, "ωB97M-V": -0.1}}, {"celsius": 400, "log10_per_second": {"r²SCAN+rVV10": null, "HSE06-D3(BJ)": null, "rev-vdW-DF2": null, "RPBE": null, "ωB97M-V": 1.5}}]}]}, "notes": ["A separate search over sites and conformers found no product of this equation alone that lies more than 0.05 eV below this path's."], "states": {"about": "All of these are r²SCAN+rVV10's, unless a key names another method. An atom's number is its place in the cell, and a bonded neighbour is any atom within about 1.3 times the sum of the covalent radii, which at a saddle can be a mere contact. Energies count from the surface before the step, with any arriving gas far away. An imaginary wavenumber is from DFT's curvature along a direction that the optimiser's model gave, so its size is a lower limit. Stiff vibrations are the harmonic ones above 1300 cm⁻¹, of the atoms around the reacting bonds alone. Atoms' moments are Hirshfeld's. A slab's gap and edges are those of the whole thin slab at its k-points, surface states and underside included, so they aren't the material's own. Where a molecule has no bound empty level, its LUMO is a state of its box. The dipole is the whole cell's, and is positive where its positive end is on top.", "in_order": [{"state": "the surface before the step", "is": "a minimum", "lengths_Å": {"Cu112–O118": 1.92, "Cu112–O125": 1.87}, "stiff_vibrations_per_cm": [1338, 1484, 1565, 1632, 3250], "bonded_neighbours_Å": {"Cu112": "O98 1.78, O125 1.87, O118 1.92", "O118": "C117 1.27, Cu112 1.92", "O125": "C120 1.26, Cu112 1.87"}, "bader_charges_e": {"Cu112": 1.23, "O118": -1.17, "O125": -1.15}, "moments_muB": {"cell": 1.0, "Cu112": 0.65, "O98": 0.13}, "gap_eV": {"r²SCAN+rVV10": 1.56, "HSE06-D3(BJ)": 3.64}, "band_edges_from_the_vacuum_eV": {"r²SCAN+rVV10": {"highest_filled": -6.93, "lowest_empty": -5.37}, "HSE06-D3(BJ)": {"highest_filled": -8.01, "lowest_empty": -4.37}}, "dipole_e_Å": 0.22}, {"state": "the arriving gas", "is": "a molecule of H₂", "lengths_Å": {"H127–H128": 0.74}, "stiff_vibrations_per_cm": [4432], "bonded_neighbours_Å": {"H127": "H128 0.74", "H128": "H127 0.74"}, "bader_charges_e": {"H127": 0.0, "H128": 0.0}, "homo_lumo_gap_eV": {"r²SCAN+rVV10": 10.91, "HSE06-D3(BJ)": 11.49}}, {"state": "the path's start", "is": "a minimum", "energy_eV": -0.22, "lengths_Å": {"H128–O125": 3.21, "Cu112–H127": 2.82, "H127–H128": 0.75, "Cu112–O118": 1.9, "Cu112–O125": 1.93}, "stiff_vibrations_per_cm": [1342, 1501, 1572, 1651, 3239, 4367], "bonded_neighbours_Å": {"Cu112": "O98 1.86, O118 1.90, O125 1.93, O104 2.09", "O118": "C117 1.26, Cu112 1.90", "O125": "C120 1.25, Cu112 1.93", "H127": "H128 0.75", "H128": "H127 0.75"}, "bader_charges_e": {"Cu112": 1.25, "O118": -1.18, "O125": -1.14, "H127": 0.0, "H128": 0.0, "sum over the atoms from the gas": 0.01}, "moments_muB": {"cell": 1.0, "Cu112": 0.67}, "gap_eV": {"r²SCAN+rVV10": 2.0, "HSE06-D3(BJ)": 4.09}, "dipole_e_Å": 0.14}, {"state": "the saddle", "is": "a saddle", "energy_eV": 0.88, "lengths_Å": {"H128–O125": 1.29, "Cu112–H127": 1.6, "H127–H128": 0.95, "Cu112–O118": 1.92, "Cu112–O125": 2.99}, "angles_deg": {"H127–H128–O125": 170, "Cu112–O125–H128": 28, "H128–H127–Cu112": 95, "O118–Cu112–H127": 93, "O125–Cu112–H127": 47}, "imaginary_wavenumber_per_cm": 454, "stiff_vibrations_per_cm": [1332, 1489, 1576, 1616, 1649, 1906, 3237], "bonded_neighbours_Å": {"Cu112": "H127 1.60, O98 1.85, O118 1.92, O104 2.12", "O118": "C117 1.26, Cu112 1.92", "O125": "C120 1.26", "H127": "H128 0.95, Cu112 1.60", "H128": "H127 0.95"}, "bader_charges_e": {"Cu112": 1.13, "O118": -1.2, "O125": -1.13, "H127": -0.26, "H128": 0.4}, "moments_muB": {"cell": 1.0, "Cu112": 0.6}, "gap_eV": {"r²SCAN+rVV10": 1.74, "HSE06-D3(BJ)": 3.64}, "dipole_e_Å": 0.21}, {"state": "the path's end", "is": "a minimum", "energy_eV": 0.84, "lengths_Å": {"H128–O125": 1.07, "Cu112–H127": 1.55, "H127–H128": 1.23, "Cu112–O118": 1.95, "Cu112–O125": 3.09}, "stiff_vibrations_per_cm": [1374, 1506, 1564, 1663, 1700, 2059, 3235], "bonded_neighbours_Å": {"Cu112": "H127 1.55, O98 1.86, O118 1.95, O104 2.18", "O118": "C117 1.25, Cu112 1.95", "O125": "H128 1.07, C120 1.28", "H127": "Cu112 1.55", "H128": "O125 1.07"}, "bader_charges_e": {"Cu112": 1.03, "O118": -1.19, "O125": -1.15, "H127": -0.3, "H128": 0.55}, "moments_muB": {"cell": 1.0, "Cu112": 0.57, "H127": 0.14}, "gap_eV": {"r²SCAN+rVV10": 1.63, "HSE06-D3(BJ)": 2.92}, "dipole_e_Å": 0.24}, {"state": "the surface after the step", "is": "a minimum", "lengths_Å": {"Cu112–H127": 1.48}, "stiff_vibrations_per_cm": [1939], "bonded_neighbours_Å": {"Cu112": "H127 1.48, O98 1.84, O104 2.02", "H127": "Cu112 1.48"}, "bader_charges_e": {"Cu112": 0.89, "H127": -0.24}, "moments_muB": {"cell": 1.0, "Cu112": 0.67, "H127": 0.17}, "gap_eV": {"r²SCAN+rVV10": 1.67, "HSE06-D3(BJ)": 3.43}, "band_edges_from_the_vacuum_eV": {"r²SCAN+rVV10": {"highest_filled": -6.69, "lowest_empty": -5.02}, "HSE06-D3(BJ)": {"highest_filled": -7.53, "lowest_empty": -4.09}}, "dipole_e_Å": -0.11, "other_bonds_since_the_reactants": "O104–Cu112 formed"}, {"state": "the leaving gas", "is": "a molecule of C₅H₂O₂F₆", "lengths_Å": {"H128–O125": 1.01}, "stiff_vibrations_per_cm": [1331, 1401, 1477, 1655, 1691, 2892, 3244], "bonded_neighbours_Å": {"O118": "C117 1.23", "O125": "H128 1.01, C120 1.31", "H128": "O125 1.01"}, "bader_charges_e": {"O118": -1.15, "O125": -1.16, "H128": 0.65}, "homo_lumo_gap_eV": {"r²SCAN+rVV10": 3.76, "HSE06-D3(BJ)": 4.67}}]}, "structures": {"about": "Positions in Å of the reacting groups and the atoms that hold them, with the vacuum along +z. The slab is periodic in its plane, so two bonded atoms may be printed a cell apart. The minima and saddles are r²SCAN+rVV10's.", "the path's start": "O98 1.71 11.37 13.81; O104 4.64 11.75 14.19; Cu112 3.04 10.58 14.85; F113 5.95 9.94 18.35; C114 5.69 8.86 17.60; F115 5.67 7.79 18.39; F116 6.70 8.72 16.73; C117 4.38 9.06 16.82; O118 4.39 10.10 16.10; C119 3.37 8.12 16.94; C120 2.21 8.22 16.18; C121 1.18 7.09 16.33; F122 1.04 6.74 17.62; F123 -0.01 7.44 15.87; F124 1.61 6.00 15.67; O125 1.89 9.11 15.35; H126 3.50 7.28 17.60; H127 2.28 12.36 16.90; H128 1.74 12.12 16.45", "the saddle": "O98 1.64 11.46 13.76; O104 4.61 11.68 14.19; Cu112 2.87 10.71 14.92; F113 5.71 10.39 18.42; C114 5.87 9.36 17.58; F115 6.31 8.31 18.28; F116 6.83 9.69 16.69; C117 4.56 9.09 16.82; O118 4.19 10.12 16.19; C119 4.05 7.79 16.86; C120 3.00 7.28 16.10; C121 2.87 5.75 16.00; F122 3.69 5.09 16.82; F123 1.61 5.37 16.29; F124 3.13 5.36 14.75; O125 2.12 7.86 15.42; H126 4.62 7.08 17.43; H127 1.67 10.03 15.74; H128 1.95 9.13 15.58", "the path's end": "O98 1.61 11.51 13.74; O104 4.60 11.69 14.19; Cu112 2.79 10.72 14.95; F113 5.76 10.20 18.42; C114 5.93 9.30 17.45; F115 6.49 8.21 17.98; F116 6.80 9.82 16.55; C117 4.58 9.03 16.74; O118 4.15 10.05 16.18; C119 4.09 7.71 16.79; C120 3.01 7.20 16.13; C121 2.84 5.67 16.05; F122 3.81 5.01 16.67; F123 1.67 5.31 16.60; F124 2.82 5.30 14.76; O125 2.05 7.77 15.50; H126 4.72 7.00 17.29; H127 1.66 10.01 15.73; H128 1.98 8.83 15.59"}, "run_times": ["search for the lowest product with the learned potential PET-MAD and D3(BJ), 2 runs (128 to 141 atoms): 395 to 598 s each on 16 vCPUs (AMD EPYC, Intel Xeon).", "first guesses at the step's saddles with the learned potential PET-MAD and D3(BJ), 2 runs (128 to 141 atoms): 295 to 595 s each on 16 vCPUs (AMD EPYC, Intel Xeon).", "relaxations with a learned potential, and not DFT, 3 runs (113 to 128 atoms): 20 to 52 s each on one shared H100.", "checks of the proposed structures with the learned potential PET-MAD and D3(BJ), 3 runs (128 to 141 atoms): 132 to 378 s each on 8 vCPUs (AMD EPYC, Intel Xeon).", "r²SCAN+rVV10 relaxation in our DFT code, with the learned potential PET-MAD choosing the steps, 15 runs (112 to 128 atoms): 35 to 992 s each on 16 vCPUs (AMD EPYC, Intel Xeon).", "r²SCAN+rVV10 single point in our DFT code, with a search for lower electronic states, 18 runs (112 to 128 atoms): 54 to 406 s each on 16 vCPUs (AMD EPYC, Intel Xeon, Intel Xeon 6975P-C).", "r²SCAN+rVV10 relaxation of a molecule in our DFT code, with the learned potential PET-MAD choosing the steps (29 atoms): 116 s on 16 vCPUs (AMD EPYC).", "r²SCAN+rVV10 single point of a molecule in our DFT code, with a search for lower electronic states (29 atoms): 62 s on 16 vCPUs (AMD EPYC).", "search for the step's paths with the learned potential PET-MAD and D3(BJ) (128 atoms): 3,789 s on 16 vCPUs (AMD EPYC).", "searches for saddles and their ends with a learned potential, and not DFT, 3 runs (128 atoms): 15 to 65 s each on one shared H100.", "turning groups about their bonds, with no energies: 2 s on 4 vCPUs (AMD EPYC).", "r²SCAN+rVV10 relaxation of a molecule in our DFT code, with the learned potential PET-MAD choosing the steps, 3 runs (2 to 15 atoms): 12 to 55 s each on 8 vCPUs (AMD EPYC, Intel Xeon).", "r²SCAN+rVV10 single point of a molecule in our DFT code, with a search for lower electronic states, 3 runs (2 to 15 atoms): 16 to 43 s each on 8 vCPUs (AMD EPYC).", "r²SCAN+rVV10 search for saddles and their ends in our DFT code, with the learned potential PET-MAD choosing the steps (128 atoms): 3,535 s on 16 vCPUs (Intel Xeon).", "rev-vdW-DF2 single point of a molecule in our DFT code, with a search for lower electronic states, 2 runs (2 to 15 atoms): 9 to 45 s each on 8 vCPUs (AMD EPYC, AMD EPYC 9755).", "RPBE single point of a molecule in our DFT code, with a search for lower electronic states, 2 runs (2 to 15 atoms): 6 to 15 s each on 8 vCPUs (AMD EPYC, AMD EPYC 9755).", "HSE06-D3(BJ) single point of a molecule in our DFT code, with a search for lower electronic states (2 atoms): 9 s on 8 vCPUs (AMD EPYC).", "ωB97M-V single point of a molecule in our DFT code, with a search for lower electronic states (2 atoms): 73 s on 8 vCPUs (Intel Xeon).", "HSE06-D3(BJ) single point of a molecule in our DFT code, with a search for lower electronic states (15 atoms): 85 s on 16 vCPUs (Intel Xeon).", "ωB97M-V single point of a molecule in our DFT code, with a search for lower electronic states (15 atoms): 116 s on 16 vCPUs (Intel Xeon).", "rev-vdW-DF2 single point in our DFT code, with a search for lower electronic states (126 atoms): 98 s on 16 vCPUs (AMD EPYC).", "RPBE single point in our DFT code, with a search for lower electronic states (126 atoms): 68 s on 16 vCPUs (AMD EPYC).", "HSE06-D3(BJ) single point in our DFT code, with a search for lower electronic states (126 atoms): 33 s on one H100.", "ωB97M-V single point in our DFT code, with a search for lower electronic states (126 atoms): 1,071 s on 16 vCPUs (AMD EPYC).", "rev-vdW-DF2 single points on 4 structures in our DFT code, with a search for lower electronic states (128 atoms): 537 s on 16 vCPUs (AMD EPYC).", "RPBE single points on 4 structures in our DFT code, with a search for lower electronic states (128 atoms): 210 s on 16 vCPUs (AMD EPYC).", "HSE06-D3(BJ) single points on 4 structures in our DFT code, with a search for lower electronic states (128 atoms): 1,634 s on 16 vCPUs (Intel Xeon).", "ωB97M-V single points on 4 structures in our DFT code, with a search for lower electronic states (128 atoms): 153 s on one H100.", "r²SCAN+rVV10 force constants by finite differences in our DFT code, 5 runs (113 to 128 atoms): 421 to 6,012 s each on 16 vCPUs (AMD EPYC, AMD EPYC 9755, Intel Xeon).", "r²SCAN+rVV10 force constants by finite differences in our DFT code, 2 runs (2 to 15 atoms): 24 to 651 s each on 8 vCPUs (AMD EPYC, Intel Xeon)."]}